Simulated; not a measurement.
{"formula": "CsLiF2", "space_group": "C2/c", "property": "dielectric response", "method": {"name": "r²SCAN perturbation theory, at 0 K", "program": "dft", "known_error": "In our tests against measurements, in r²SCAN, electronic permittivities of main-group and closed-shell compounds were typically 4% too high (65 crystals), and static ones under 20 were 4% off (85, mostly measured at room temperature)."}, "notes": ["The indices and the reflectance, at normal incidence, hold well below the gap and above the vibrations, and the polarisability is by Clausius and Mossotti's relation. A single permittivity is a mean over directions, and the single index and the reflectance follow from the mean electronic permittivity. The principal indices are listed lowest first, and the birefringence is their spread.", "Tensors have x along a and y in the plane of a and b, and a Born tensor is that of the atom at its site's listed position, with a row for each direction of the field. An element's sites are numbered in the structure's order.", "The listed frequencies are harmonic, at Γ and transverse, with each degenerate set given once. Stability away from Γ wasn't calculated.", "The remaining notes are on the crystal's structure and ground state.", "The gap of a halide in r²SCAN is typically 25 to 35% too narrow, by our tests."], "values": {"static_permittivity": 7.91, "electronic_permittivity": 2.21, "ionic_permittivity": 5.71, "refractive_index": 1.49, "principal_refractive_indices": [1.484, 1.485, 1.488], "birefringence": 0.005, "reflectance_below_the_gap": 0.038, "electronic_polarisability_Å3_per_formula_unit": 4.85, "static_permittivity_tensor": [[7.06, 0, 0.39], [0, 9.32, 0], [0.39, 0, 7.36]], "electronic_permittivity_tensor": [[2.21, 0, 0], [0, 2.21, 0], [0, 0, 2.2]], "born_charges_e": [{"site": "Cs", "mean": 1.32, "tensor": [[1.36, 0.03, -0.01], [0.02, 1.21, -0.04], [-0.01, -0.06, 1.4]]}, {"site": "Li", "mean": 1.0, "tensor": [[0.96, 0.03, -0.01], [0.03, 1.04, -0.02], [-0.01, -0.02, 1.0]]}, {"site": "F1", "mean": -1.15, "tensor": [[-1.14, 0, -0.06], [0, -1.09, 0], [-0.06, 0, -1.22]]}, {"site": "F2", "mean": -1.15, "tensor": [[-1.12, 0, 0.04], [0, -1.1, 0], [0.03, 0, -1.23]]}, {"site": "F3", "mean": -1.17, "tensor": [[-1.19, 0, 0.04], [0, -1.15, -0.03], [0.03, -0.03, -1.18]]}], "infrared_active_frequencies_cm-1": [39, 43, 81, 84, 97, 110, 112, 112, 163, 185, 188, 216, 239, 249, 346, 471, 481, 487, 506, 527, 527], "permittivity_that_each_adds": [0.1, 0.04, 1.36, 0.72, 1.1, 0.41, 0.02, 1.15, 0.01, 0.0, 0.01, 0.03, 0.0, 0.11, 0.04, 0.01, 0.21, 0.21, 0.0, 0.16, 0.02], "other_optical_frequencies_cm-1": [59, 63, 65, 67, 80, 80, 91, 97, 116, 142, 157, 171, 194, 239, 253, 282, 313, 347, 420, 426, 496, 509, 555, 584], "highest_polar_longitudinal_frequency_cm-1": 588}, "structure": {"cell": {"a": 5.999, "b": 11.65, "c": 8.116, "beta": 93.58}, "sites": [["Cs", "8f", 0.239, 0.0919, 0.4305], ["Li", "8f", 0.2466, 0.2005, 0.8613], ["F", "4e", 0, 0.3219, 0.25], ["F", "4e", 0, 0.8637, 0.25], ["F", "8f", 0.2264, 0.356, 0.9231]], "relaxed_in": "r²SCAN", "starting_structure": "a measured one from the Crystallography Open Database"}, "ground_state": {"method": "r²SCAN", "program": "dft", "energy_above_hull_meV_per_atom": 0, "magnetic_order": "none"}, "notes_on_the_results": {"notes": ["Of the 5.71 that the ions add to the mean permittivity, 1.36 comes from the vibration at 81 cm⁻¹ (kinetic energy 52% Cs and 45% F), 1.15 from that at 112 cm⁻¹ (67% F and 24% Cs) and 1.10 from that at 97 cm⁻¹ (75% F and 18% Cs). The lowest vibration that adds 0.1 or more is at 39 cm⁻¹ (96% Cs), and adds 0.10. The polar vibrations' mean frequency, weighted by what each adds and taken over inverse squares, is 94 cm⁻¹.", "The lowest optical vibration's kinetic energy is 96% Cs, and the highest one's 84% Li and 15% F.", "The structure's symmetry forbids piezoelectricity."]}, "run_times": {"this_property": ["r²SCAN DFPT Γ-point phonons, permittivity and Born charges with their ground state (16 atoms, 45 k-points, further k-points of its own for the field's response): 27 s on 16 vCPUs (AMD EPYC)."]}}